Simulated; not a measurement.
{"formula": "AgAu7Ga2", "space_group": "I4/mmm", "property": "optical response and colour of a metal", "method": {"name": "r²SCAN", "program": "dft", "known_error": "In our tests on 21 metals, its reflectance near 633 nm missed the measured one by 4 percentage points in the median, but by 19 to 28 in copper, TiN and AuAl₂, and in an earlier test by 38 in VN."}, "notes": ["The spectrum is that of independent particles, without local fields or spin–orbit coupling. The free electrons' damping isn't calculated, but taken as 0.1 eV. The transitions between bands are smeared by 0.1 eV, and their lifetimes, which would smooth peaks and dips, are left out.", "A reflectance is a flat surface's at normal incidence, and the colour is that of its mirror reflection in daylight. They and ε are means over polarisations. The film is free-standing and has that mean ε, and the sunlight is AM1.5G. The sphere is far smaller than the wavelength, and a value for a range is a mean over photon energy.", "r²SCAN puts the filled d bands of Au too high, so any transitions from them begin too low, in a true metal by some tenths of an eV.", "The lowest plasmon is taken as the first energy at which ε₁ rises through zero with an ε₂ under 2, or under 5 if that zero is sharp."], "values": {"unscreened_plasma_energy_of_free_electrons_eV": 7.51, "least_unscreened_plasma_energy_over_polarisations_eV": 7.42, "polarisation_of_plasmon_and_onset": "none, as they are those of the mean ε", "lowest_plasmon_eV": null, "interband_onset_eV": null, "reflectance_percent": {"450 nm": 57, "550 nm": 84, "633 nm": 89, "650 nm": 90}, "permittivity_at_633_nm": {"ε1": -19, "ε2": 5.3}, "interband_ε2": {"0.5 eV": 86, "0.75 eV": 54, "1 eV": 41, "1.25 eV": 21, "1.5 eV": 11, "2 eV": 4.4, "3 eV": 6.4, "5 eV": 4.2}, "plasmonic_quality_−ε1/ε2_at_633_nm": 3.7, "colour_CIELAB": {"L*": 93, "a*": -3, "b*": 19, "C*": 19}, "sunlight_absorbed_by_an_opaque_piece_percent": 16, "daylight_through_a_10_nm_film_percent": 44, "width_of_hyperbolic_range_eV": 0.0, "absorption_of_a_small_sphere_in_water_um2_per_um3": {"400 to 700 nm": 26, "700 to 1350 nm": 1.2}, "mean_interband_ε2_from_800_to_2500_nm": 39}, "structure": {"cell": {"a": 4.205, "c": 20.626}, "sites": [["Ag", "2a", 0, 0, 0], ["Au", "2b", 0, 0, 0.5], ["Au", "4d", 0, 0.5, 0.25], ["Au", "8g", 0, 0.5, 0.0981], ["Ga", "4e", 0, 0, 0.3264]], "relaxed_in": "r²SCAN", "starting_structure": "a calculated one from the Alexandria database"}, "ground_state": {"method": "r²SCAN", "program": "dft", "energy_above_hull_meV_per_atom": 27, "magnetic_order": "none"}, "notes_on_the_results": {"notes": ["The free electrons' plasma energy is 7.51 eV (7.6 across c and 7.4 along c). The mean ε₁ first rises through zero at 5.96 eV, but with an ε₂ of 3.9 that is too damped to count as a plasmon. With such a loss a zero counts only if its width is under a fifth of its energy, and this one's width is more than that energy. The mean ε has no plasmon up to 23 eV.", "Up to 8 eV, the mean ε₂ of the transitions between bands has a local peak of 6.4 at 3.0 eV. It is already over 1 at 0.3 eV, the lowest energy that is looked at, so no onset is given.", "The absorption of a small sphere of it in water has no strong, clear peak between 0.5 and 5 eV, but rises to 91 μm² per μm³ by 5 eV. The sphere's plasmon needs ε₁ near −3.5 and a small ε₂.", "From 6.96 eV to 7.48 eV, ε₁ is negative for one polarisation and positive for another, and that is the widest of several such stretches. But to count as hyperbolic it has to be larger in size than ε₂ in both, and no such range is 0.05 eV wide. Within that stretch it comes nearest at 7.20 eV, where ε is 0.13 + 3.6i across c and −0.25 + 3.7i along c."]}, "run_times": {"this_property": ["r²SCAN single point with independent-particle optics (10 atoms, 400 k-points, 200-point k-mesh for the optics, 146 bands, k·p interpolation between the k-points): 97 s on 4 vCPUs (Intel Xeon)."]}}